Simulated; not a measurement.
{"formula": "Rh4PdIn5", "space_group": "P4/mmm", "property": "optical response and colour of a metal", "method": {"name": "r²SCAN", "program": "dft", "known_error": "In our tests on 21 metals, its reflectance near 633 nm missed the measured one by 4 percentage points in the median, but by 19 to 28 in copper, TiN and AuAl₂, and in an earlier test by 38 in VN."}, "notes": ["The spectrum is that of independent particles, without local fields or spin–orbit coupling. The free electrons' damping isn't calculated, but taken as 0.1 eV. The transitions between bands are smeared by 0.1 eV, and their lifetimes, which would smooth peaks and dips, are left out.", "A reflectance is a flat surface's at normal incidence, and the colour is that of its mirror reflection in daylight. They and ε are means over polarisations. The film is free-standing and has that mean ε, and the sunlight is AM1.5G. The sphere is far smaller than the wavelength, and a value for a range is a mean over photon energy.", "The lowest plasmon is taken as the first energy at which ε₁ rises through zero with an ε₂ under 2, or under 5 if that zero is sharp. The strongest peak of energy loss can lie far higher. Over 8 eV ε₁ often grazes zero, so the plasmon can be many eV wide, and another zero could have counted. Its energy hasn't been tested against measurement."], "values": {"unscreened_plasma_energy_of_free_electrons_eV": 4.76, "least_unscreened_plasma_energy_over_polarisations_eV": 4.62, "polarisation_of_plasmon_and_onset": "none, as they are those of the mean ε", "lowest_plasmon_eV": 12.3, "interband_onset_eV": null, "reflectance_percent": {"450 nm": 42, "550 nm": 45, "633 nm": 49, "650 nm": 50}, "permittivity_at_633_nm": {"ε1": -1.3, "ε2": 13}, "interband_ε2": {"0.5 eV": 68, "0.75 eV": 34, "1 eV": 20, "1.25 eV": 15, "1.5 eV": 13, "2 eV": 12, "3 eV": 9.4, "5 eV": 9.0}, "plasmonic_quality_−ε1/ε2_at_633_nm": 0.1, "colour_CIELAB": {"L*": 73, "a*": 2, "b*": 4, "C*": 5}, "sunlight_absorbed_by_an_opaque_piece_percent": 43, "daylight_through_a_10_nm_film_percent": 36, "width_of_hyperbolic_range_eV": 0.0, "absorption_of_a_small_sphere_in_water_um2_per_um3": {"400 to 700 nm": 21, "700 to 1350 nm": 7.6}, "mean_interband_ε2_from_800_to_2500_nm": 27}, "structure": {"cell": {"a": 3.154, "c": 16.735}, "sites": [["Rh", "2g", 0, 0, 0.2039], ["Rh", "2g", 0, 0, 0.4016], ["Pd", "1a", 0, 0, 0], ["In", "1d", 0.5, 0.5, 0.5], ["In", "2h", 0.5, 0.5, 0.1039], ["In", "2h", 0.5, 0.5, 0.3024]], "relaxed_in": "r²SCAN", "starting_structure": "a calculated one from the Alexandria database"}, "ground_state": {"method": "r²SCAN", "program": "dft", "energy_above_hull_meV_per_atom": 2, "magnetic_order": "none"}, "notes_on_the_results": {"notes": ["The free electrons' plasma energy is 4.76 eV (4.6 across c and 5.0 along c). The mean ε₁ first rises through zero at 2.33 eV, but with an ε₂ of 11 that is too damped to count as a plasmon. The lowest zero that is sharp, or has little loss, is the plasmon at 12.30 eV.", "Up to 8 eV, the mean ε₂ of the transitions between bands has local peaks of 10 at 5.2 eV and 10 at 6.6 eV. It is already over 1 at 0.3 eV, the lowest energy that is looked at, so no onset is given. A clear window, in which it stays under 1 just above the plasmon, is looked for only where the plasmon lies under 5 eV.", "Between 0.5 and 5 eV, a small sphere of it in water absorbs with its most prominent peak at 3.96 eV, where its cross-section for each volume is 41 μm² per μm³ and ε is 0.61 + 6.3i for the polarisation that absorbs most. The sphere's plasmon needs ε₁ near −3.5 and a small ε₂.", "From 2.11 eV to 2.52 eV, ε₁ is negative for one polarisation and positive for another, and that is the widest of several such stretches. But to count as hyperbolic it has to be larger in size than ε₂ in both, and no such range is 0.05 eV wide. Within that stretch it comes nearest at 2.42 eV, where ε is 1.1 + 11i across c and −0.92 + 9.4i along c."]}, "run_times": {"this_property": ["r²SCAN single point with independent-particle optics (10 atoms, 392 k-points, 152 bands, k·p interpolation between the k-points): 2.3 min on 4 vCPUs (AMD EPYC)."]}}